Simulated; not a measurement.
{"step": "C2H4* + O* → CH2CH* + OH*", "face": "Ir(111)", "about": "Part of a network of reactions for the thermal atomic layer deposition of Ir on itself. The slab was cut from the crystal at rev-vdW-DF2's lattice (a = 3.859 Å), and is 11.1 Å thick, with its lowest 67% of atoms held. In rev-vdW-DF2's tests of this slab with Cl, CO and an adatom, a finer k-mesh than the energies' moved an energy of adsorption by up to 0.02 eV (1.0%), a wider cell (where the site was the same) by 0.05 eV (2.3%), and more held layers by 0.06 eV (2.9%), where the percentages are of those energies' mean size.", "method": "Plane-wave PAW DFT in our DFT code. rev-vdW-DF2 made the structures and vibrations, from starts that learned potentials proposed, and r²SCAN+rVV10, optB88-vdW and RPBE are single points on those structures. optB88-vdW is close kin to rev-vdW-DF2, so their agreement shows little, and RPBE has no dispersion, so it binds large fragments too weakly. A star marks what is adsorbed. Each fragment is alone in its cell on a clean face, where a film that grows is crowded and rough. Energies are electronic, with no zero-point energy unless they say so. The slab is Ir96, with its lowest 64 atoms held, in a cell of 1.03 nm² by 27.5 Å, with a dipole correction. Its k-mesh is 2×2 shifted for structures and 3×3 shifted for energies, which are extrapolated from a Gaussian smearing of 0.2 eV. Each energy had a search for lower electronic states. rev-vdW-DF2's also tested for a magnet, and the other methods have spin only where it found one. Wavenumbers are with the slab held still, so by the reduced mass the stretch of a bond to one of its atoms is too low, by up to about half where that atom is much the lighter. Reactants and products are each at their lowest found, and apart, from runs that aren't among those timed here. Atoms count as bonded within 1.22 times the sum of their covalent radii plus 0.1 Å, and hollows of different stacking aren't told apart.", "search": "The learned potential PET-MAD began 18 scans and 40 guesses with the bonds half made, and refined the lowest, which it also tried at 24 other places. DFT tried 2 of the lowest paths, and a lower one may exist. Moves between sites and conformers are taken to be faster than the step. One calculator jumped between all these structures, which is the likely cause of any warning on its trajectory's energy.", "known_errors": ["Against 15 barriers of small molecules on Ru, Rh, Ir and NiAl, derived from measurements (three are those of functionals that match molecular beams, one of them RPBE), the mean absolute error was 0.41 eV (46% of the mean size) in rev-vdW-DF2, 0.50 (55%) in r²SCAN+rVV10, 0.35 (39%) in optB88-vdW and 0.16 (18%) in RPBE. On average rev-vdW-DF2 put the 7 from the gas 0.56 eV (77%) too low, the 5 splittings on the surface 0.29 eV (31%) too low and the 3 recombinations 0.28 eV (22%) too high. In rev-vdW-DF2, 29 differences between them of over 0.2 eV (0.87 on average) were 58% off, and 86% had the right sign. So rev-vdW-DF2 missed our pass mark (0.2 eV and 25%, with differences under 50% off and 85% right in sign). RPBE met it. Trends between faces are barely tested. No measured case had a halogen, a precursor or a large ligand, or was on Mo or a silicide.", "A random 162 steps were searched again on PET-MAD alone, about three times as hard and from another seed. In rev-vdW-DF2 its top was over 0.1 eV lower (about 14% of a typical barrier) in 24, and that much higher in 11. Only 10 of the lower ones were converged saddles that lead to the products, and those were at most 0.5 eV lower.", "As a test of the program alone, VASP made r²SCAN+rVV10 single points on the same structures for 1099 steps of smaller fragments without spin. Its barriers differed from our DFT code's by a mean 0.004 eV (0.6% of their mean size), and by at most 0.03."], "outcome": "The top is a saddle that was converged on DFT's forces, with a negative curvature along its mode. DFT relaxations from its two sides gave the structures before and after it. Those could stop at 0.05 eV/Å, so either may be a shelf and no true minimum.", "top_above_the_reactants_eV": {"rev-vdW-DF2": 1.26, "r²SCAN+rVV10": 1.34, "optB88-vdW": 1.33, "RPBE": 1.34, "range": "0.08 eV, 6% of their mean size (0.08 eV without RPBE)"}, "reaction_energy_eV": {"rev-vdW-DF2": 0.09, "r²SCAN+rVV10": 0.05, "optB88-vdW": 0.17, "RPBE": 0.14, "range": "0.12 eV, 107% of their mean size (0.12 eV without RPBE)", "signs": "agree"}, "rates": {"about": "By transition-state theory, at kT/h over the highest in free energy of the top and the two sides, with no tunnelling, diffusion or count of equivalent paths. Where two fragments meet, a constant is per site, and is to be multiplied by both coverages. The adsorbate's atoms vibrate harmonically on a rigid slab, with imaginary modes and those under 50 cm⁻¹ raised to that, which understates the entropy of what is loosely bound.", "°C": [200, 300, 400], "forward": {"rev-vdW-DF2_zero_point_change_to_the_top_eV": -0.17, "rev-vdW-DF2_prefactor_over_the_top_at_300_°C_per_s": "4.1e+12", "log10_rate_constant_per_s": {"rev-vdW-DF2": [0.9, 3.0, 4.5], "r²SCAN+rVV10": [0.1, 2.3, 3.9], "optB88-vdW": [0.2, 2.4, 4.0], "RPBE": [0.2, 2.4, 3.9], "range": [0.8, 0.7, 0.6], "range_without_RPBE": [0.8, 0.7, 0.6]}}, "backward": {"rev-vdW-DF2_zero_point_change_to_the_top_eV": -0.14, "rev-vdW-DF2_prefactor_over_the_top_at_300_°C_per_s": "6.4e+12", "log10_rate_constant_per_s": {"rev-vdW-DF2": [1.8, 3.7, 5.1], "r²SCAN+rVV10": [0.5, 2.7, 4.2], "optB88-vdW": [1.9, 3.8, 5.2], "RPBE": [1.6, 3.6, 5.0], "range": [1.4, 1.1, 1.0], "range_without_RPBE": [1.4, 1.1, 1.0]}}}, "in_rev-vdW-DF2": {"apart": {"C2H4*": "C to 1 Ir (×2)", "O*": "O to 3 Ir", "CH2CH*": "C to 2 Ir; C to 1 Ir", "OH*": "O to 2 Ir"}, "along_the_path": {"before": {"eV_against_the_top_on_the_structures_mesh": -1.13, "parting_C4–H6_Å": 1.1, "forming_H6–O7_Å": 2.56, "bonded": "C to 1 Ir (×2); O to 3 Ir"}, "top": {"eV_against_the_top_on_the_structures_mesh": 0.0, "parting_C4–H6_Å": 1.37, "forming_H6–O7_Å": 1.24, "bonded": "C to 1 Ir (×2); O to 2 Ir"}, "after": {"eV_against_the_top_on_the_structures_mesh": -1.08, "parting_C4–H6_Å": 2.8, "forming_H6–O7_Å": 0.98, "bonded": "C to 1 Ir; C to 2 Ir; O to 2 Ir"}}, "at_the_top": {"bonds_to_the_slab_Å": {"C1–Ir(s)": [2.14], "C4–Ir(s)": [2.02], "O7–Ir(s)": [2.07, 2.08]}, "own_bonds_Å": {"C1–H2": 1.1, "C1–H3": 1.1, "C1–C4": 1.48, "C4–H5": 1.1, "C4–H6": 1.37, "H6–O7": 1.24}, "bader_charge_e": -0.69, "bader_charges_e": {"C1": -0.12, "H2": 0.04, "H3": 0.05, "C4": -0.27, "H5": 0.05, "H6": 0.37, "O7": -0.81}, "work_function_eV": {"clean": 5.75, "with_it": 5.37}, "d_band_centre_of_the_bonded_atoms_when_clean_eV": -2.13, "largest_move_of_a_slab_atom_Å": 0.14, "wavenumbers_cm-1": "1464i 161 185 256 294 454 489 509 582 639 733 951 999 1020 1114 1135 1282 1364 2923 2970 2984", "structure_Å": "C1 0.00 0.00 2.15; H2 0.94 0.05 2.71; H3 -0.63 -0.81 2.54; C4 -0.69 1.31 2.02; H5 -0.44 2.10 2.74; H6 -2.03 1.04 2.00; O7 -3.12 0.56 1.63; Ir(s) 0.40 -0.56 0.12; Ir(s) -0.89 1.85 0.09; Ir(s) -2.42 -0.59 0.04; Ir(s) -3.73 1.79 0.08"}}, "run_times": ["a search for a fragment's poses with the learned potential PET-MAD (102 atoms): 135 s on 16 vCPUs (AMD EPYC).", "a search for a step's saddles with the learned potential PET-MAD (103 atoms): 1,790 s on 16 vCPUs (AMD EPYC).", "rev-vdW-DF2 search for a saddle and its ends in our DFT code, with the learned potential PET-MAD choosing the steps (103 atoms): 781 s on 16 vCPUs (AMD EPYC).", "rev-vdW-DF2 relaxation of a slab in our DFT code (96 atoms): 58 s on 16 vCPUs (AMD EPYC).", "rev-vdW-DF2 single point on a slab in our DFT code, with a search for lower electronic states, 3 runs (96 to 103 atoms): 30 to 457 s each on 16 vCPUs (AMD EPYC).", "r²SCAN+rVV10 single point on a slab in our DFT code, with a search for lower electronic states, 2 runs (96 to 103 atoms): 206 to 249 s each on 16 vCPUs (AMD EPYC).", "optB88-vdW single point on a slab in our DFT code, with a search for lower electronic states, 2 runs (96 to 103 atoms): 52 to 66 s each on 16 vCPUs (AMD EPYC).", "RPBE single point on a slab in our DFT code, with a search for lower electronic states, 2 runs (96 to 103 atoms): 39 to 56 s each on 16 vCPUs (AMD EPYC).", "rev-vdW-DF2 force constants of an adsorbate by finite differences in our DFT code, 2 runs (103 atoms): 385 to 468 s each on 16 vCPUs (AMD EPYC)."]}